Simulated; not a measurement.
{"formula": "Ca3Ni7Ga2", "space_group": "R-3m", "property": "orbital make-up of the electronic states", "method": {"name": "r²SCAN, with Löwdin's projections of the states", "program": "our DFT code", "known_error": "In our tests on 61 crystals, our DFT code and VASP agreed within 0.05 eV on a centre and 1 point on a share nine times in ten, but another choice of orbitals often changes a share by 10 to 60% of itself, and typically moves a centre by 0.1 eV, or by 0.3 for an early metal's d and 0.7 for a metal's p."}, "notes": ["Our DFT code projects the states on free atoms' orbitals, made orthogonal by Löwdin's method, and our own script averages over energy, so counts and shares are approximate.", "A shell's centre is the mean energy of the middle 80% of its filled states, over all its element's atoms, and its marks are the means around their 10% and 90% points. Its count includes its share of the bonds, so a formally empty shell has one too.", "Energies are from the Fermi level, and states are counted down to −12 eV, or −17 for Ga 4s and Ga 4p. A shell may have gaps between its marks, so its centre is a mean and needn't be a level. Weight in a distant band can pull a mark far out, and the centre too.", "Densities of states are of both spins, and are converged to about 5%, except beside narrow peaks and in dips. Those at the Fermi level are averaged over about 0.1 eV, so beside a steep edge they take in its tail.", "The rest of the states lies in shells that aren't named, such as most elements' outer s, or in no orbital, as between the atoms. Most metals' empty p shells aren't projected on, so their neighbours' counts and shares take in part of that weight.", "The empty d shell of Ca is projected on for the shares, and not for the counts.", "The d shell of Ca is wide enough to take in part of the neighbours' states, so its weight at the Fermi level can be too high."], "values": {"filled_shells": {"Ni 3d": {"electrons_per_atom": 9.0, "centre_eV": -1.68, "lower_mark_eV": -2.9, "upper_mark_eV": -0.6}, "Ga 4s": {"electrons_per_atom": 1.4, "centre_eV": -6.91, "lower_mark_eV": -9.4, "upper_mark_eV": -2.1}, "Ga 4p": {"electrons_per_atom": 2.6, "centre_eV": -3.56, "lower_mark_eV": -6.8, "upper_mark_eV": -0.9}}, "states_at_the_fermi_level_per_eV_per_atom": 0.61, "mean_states_per_eV_per_atom_in_ranges_from_the_fermi_level": {"−1.5 to 0 eV": 1.69, "−0.3 to 0 eV": 0.85, "0 to 0.3 eV": 0.45, "0 to 1.5 eV": 0.46}, "shares_at_the_fermi_level_percent": {"Ni 3d": 62, "Ga 4p": 12, "Ca 3d": 10, "Ga 4s": 2, "the rest": 14}, "states_at_the_fermi_level_per_eV_per_atom_of_its_element": {"Ca 3d": 0.24, "Ni 3d": 0.66, "Ga 4s": 0.056, "Ga 4p": 0.44}}, "structure": {"cell": {"a": 5.157, "c": 23.402}, "sites": [["Ca", "3a", 0, 0, 0], ["Ca", "6c", 0, 0, 0.1409], ["Ni", "3b", 0, 0, 0.5], ["Ni", "18h", 0.1628, 0.8372, 0.4142], ["Ga", "6c", 0, 0, 0.3316]], "relaxed_in": "r²SCAN", "starting_structure": "a calculated one from the Alexandria database"}, "ground_state": {"method": "r²SCAN", "program": "our DFT code", "energy_above_hull_meV_per_atom": 9, "magnetic_order": "none"}, "notes_on_the_results": {"notes": ["Within 1.5 eV of the Fermi level the density of states, per eV and atom and averaged over about 0.1 eV, is highest (3.19) at −0.95 eV. It stays above half of that from −2.43 to −0.73 eV, which reaches beyond those 1.5 eV. Within 1.5 eV of the Fermi level it is lowest (0.39) at +0.25 eV."]}, "run_times": {"this_property": ["Our DFT code, r²SCAN single point with density of states, 2 runs (12 atoms, 8×8×8 k-mesh, 15×15×15 k-mesh for the density of states): 34 to 44 s each on 16 vCPUs (AMD EPYC).", "Of these, the runs added for the analysis of the shells (methods run: r²SCAN) used 12 vCPU-minutes.", "Of these, the runs added for the analysis of the Fermi level (methods run: r²SCAN) used 9.1 vCPU-minutes.", "A calculation may also rest on runs that weren't added for it."]}}